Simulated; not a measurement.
{"formula": "NaCoMnSe3", "space_group": "P2_1/m", "property": "effective masses", "method": {"name": "r²SCAN without spin–orbit coupling or phonons, as the bare bands' conductivity masses, averaged over each edge's carriers at 300 K", "program": "The DFT code and BoltzTraP2 26.3.1", "known_error": "Our tests don't cover masses that fail their checks, or that are from a gap under 0.1 eV."}, "notes": ["Carrier masses, by BoltzTraP2 on the DFT code's bands in r²SCAN without spin–orbit coupling, whose gap is 0.07 eV. They are averaged over the carriers in all of a band edge's valleys at 300 K, with one relaxation time. The figures in these notes are only a guide, and aren't given as values.", "Values are capped at 50 mₑ. A heavier mass is only rough, and the interpolation's noise can make it far too light.", "The remaining notes are on the crystal's structure and ground state.", "r²SCAN's large moments can open a gap in a chalcogenide or pnictide of Fe, Co or Ni that is really a metal, as FeSe is, though a real gap may also be over twice as wide.", "r²SCAN can choose the wrong magnetic order, or give one to a crystal that really has none."], "caution": "Some of these results are doubtful; see the notes after them.", "values": {"electron_mass_mₑ": null, "hole_mass_mₑ": null}, "structure": {"cell": {"a": 7.167, "b": 3.683, "c": 10.711, "beta": 106.73}, "sites": [["Na", "2e", 0.2881, 0.25, 0.3074], ["Co", "2e", 0.0883, 0.25, 0.6016], ["Mn", "2e", 0.6576, 0.25, 0.1253], ["Se", "2e", 0.095, 0.25, 0.825], ["Se", "2e", 0.5796, 0.25, 0.8701], ["Se", "2e", 0.7527, 0.25, 0.4712]], "relaxed_in": "r²SCAN", "starting_structure": "a calculated one from the Alexandria database"}, "ground_state": {"method": "r²SCAN", "program": "dft", "energy_above_hull_meV_per_atom": 55, "magnetic_order": "antiferromagnetic"}, "notes_on_the_results": {"notes": ["Electrons: 0.48 mₑ along b, 5.62 at 6° from the normal to the bc plane and 31.5 at 6° from c, with a harmonic mean of 1.30. Their density-of-states mass, with all bands and valleys, is 5.62 mₑ. At the edge's own wavevector, the next band of its spin lies 0.02 eV higher. Among the states within 0.1 eV of the edge, that vertical distance falls to zero.", "Holes: 0.27 mₑ along b, 2.35 along [101] and 70 at 22° from [10−1], with a harmonic mean of 0.72. Their density-of-states mass, with all bands and valleys, is 1.55 mₑ. At the edge's own wavevector, the next band of its spin lies 0.09 eV lower. Among the states within 0.1 eV of the edge, that vertical distance falls to about 0.06 eV.", "The magnetic cell is twice as large as the crystal's primitive cell. That folds the bands, so the next band can be the same one, brought from another wavevector.", "With a gap under 0.1 eV the masses are unsure, since a slight error in the levels could close it, or change a light mass greatly.", "The remaining notes are on the crystal's structure and ground state.", "The crystal's relaxation moved far from the starting structure."]}, "run_times": {"this_property": ["r²SCAN single point with band energies, 7 runs (24 atoms, 168 k-points, spin-polarised): from 69 s (bands at 1 k-point) to 5.1 min (bands at 320 k-points) on 16 vCPUs, summing to 20 min.", "BoltzTraP2, band interpolation and Boltzmann transport (24 atoms, 10 bands, 727 irreducible k-points): 22 s on 4 vCPUs (AMD EPYC).", "Together these used 5.5 vCPU-hours."]}}